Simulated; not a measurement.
{"formula": "KTlMn2Cl6", "space_group": "C2/c", "property": "refractive index and optical absorption", "method": {"name": "r²SCAN+U+rVV10 by independent particles, moved to HSE06's gap, without excitons, local fields, phonons or spin–orbit coupling", "program": "dft", "known_error": "We have no test on magnets, and in our tests on 54 other crystals with direct gaps over 1.2 eV, it missed the refractive index measured below the gap by 3% on average."}, "notes": ["In a magnet one shift for all transitions is crude, and those within an ion's own shell, which colour many such crystals, are missing. If p, d or f levels of Tl form a band edge, spin–orbit coupling mixes them, which can brighten a weak or forbidden transition, though not one that parity forbids, and can shrink the spread between polarisations.", "Spin–orbit coupling, which is left out, narrows the band gap by an estimated 0.28 eV, and may move the onsets by as much.", "The onsets share the error of HSE06's gap. In our tests on 44 magnetic insulators of 3d metals, HSE06 missed the measured gap, mostly an edge of absorption, by 0.7 eV on average, and was usually too wide.", "Coordinates of k are in the reciprocal axes of the conventional cell.", "The remaining notes are on the crystal's structure and ground state.", "In our tests on five chlorides and bromides, the gap in r²SCAN with a U was up to 1.5 eV too narrow.", "With spin–orbit coupling a gap in r²SCAN+U+rVV10 is usually too narrow, so it needn't be nearer the real one than the gap without.", "r²SCAN+U+rVV10 can choose the wrong magnetic order, or give one to a crystal that really has none."], "caution": "The crystal's structure or ground state is in some doubt; see the notes after the results.", "values": {"refractive_index_at_long_wavelengths": 1.74, "electronic_permittivity": 3.02, "refractive_index_at_589_nm": 1.77, "refractive_index_at_589_nm_by_polarisation": {"at 32° from c": 1.76, "along b": 1.77, "at 46° from a": 1.79}, "birefringence_at_long_wavelengths": 0.031, "birefringence_at_589_nm": 0.033, "abbe_number": 32, "onset_of_direct_absorption_at_1_per_μm_eV": 5.42, "onset_above_band_gap_eV": 0.01, "onset_of_direct_absorption_at_10_per_μm_eV": 5.55, "direct_absorption_at_589_nm_per_μm": 0, "efficiency_of_an_ideal_solar_cell_0.5_μm_thick_by_direct_absorption_percent": 0.0}, "structure": {"cell": {"a": 14.306, "b": 11.236, "c": 7.475, "beta": 104.71}, "sites": [["K", "4e", 0, 0.1043, 0.25], ["Tl", "4e", 0, 0.6788, 0.25], ["Mn", "8f", 0.2211, 0.4062, 0.2292], ["Cl", "8f", 0.1119, 0.1063, 0.6477], ["Cl", "8f", 0.153, 0.2253, 0.1102], ["Cl", "8f", 0.1507, 0.4503, 0.4894]], "relaxed_in": "r²SCAN+U+rVV10 (U = 1.7 eV on Mn)", "starting_structure": "a calculated one from the Alexandria database"}, "ground_state": {"method": "r²SCAN+U+rVV10", "program": "dft", "energy_above_hull_meV_per_atom": 90, "magnetic_order": "antiferromagnetic"}, "notes_on_the_results": {"notes": ["Every transition is moved up by 0.70 eV, which makes the least direct gap 5.41 eV, as in HSE06. That is also its band gap.", "The transition across r²SCAN+U+rVV10's least direct gap, at the zone-boundary point k = (1, 0, 0), is weak: its Kane energy 2|p|²/m is 0.81 eV, as a mean over polarisations. The first transition at that point whose mean Kane energy is 1 eV or more lies 0.47 eV higher.", "Some polarisation reaches 1 per μm at 5.41 eV, and at 5.49 eV all of them do, a spread of 0.09 eV. The first polarisation lies nearly perpendicular to the bc plane and the last along b, 90° apart.", "Up to 12 eV, the mean ε₂, smoothed by 0.1 eV, has peaks of 3.9 at 6.9 eV, 3.4 at 9.7 eV and 3.3 at 10.8 eV.", "The remaining notes are on the crystal's structure and ground state.", "The crystal's relaxation moved far from the starting structure."]}, "run_times": {"this_property": ["HSE06 single point with band energies (20 atoms, 12 k-points, bands at 3 k-points, spin-polarised): 2.5 min on 16 vCPUs (AMD EPYC).", "r²SCAN+U+rVV10 single point with independent-particle optics (20 atoms, 75 k-points, 217 bands, k·p interpolation between the k-points, spin-polarised): 2.2 min on 16 vCPUs (AMD EPYC).", "r²SCAN+U+rVV10 single point with independent-particle optics (20 atoms, 75 k-points, 1 k-point for the optics, 77 empty bands, spin-polarised): 79 s on 16 vCPUs (AMD EPYC).", "Together these used 96 vCPU-minutes."]}}